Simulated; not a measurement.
{"formula": "Sr3Ca4Sn3N2", "space_group": "Cmmm", "property": "orbital make-up of the electronic states", "method": {"name": "r²SCAN, with Löwdin's projections of the states", "program": "our DFT code", "known_error": "In our tests on 61 crystals, our DFT code and VASP agreed within 0.05 eV on a centre and 1 point on a share nine times in ten, but another choice of orbitals often changes a share by 10 to 60% of itself, and typically moves a centre by 0.1 eV, or by 0.3 for an early metal's d and 0.7 for a metal's p."}, "notes": ["Our DFT code projects the states on free atoms' orbitals, made orthogonal by Löwdin's method, and our own script averages over energy, so counts and shares are approximate.", "A shell's centre is the mean energy of the middle 80% of its filled states, over all its element's atoms, and its marks are the means around their 10% and 90% points. Its count includes its share of the bonds, so a formally empty shell has one too.", "What a shell has below the lowest energy that is counted, as in the 2s bands of N, O and F, is left out, so its count can be short.", "Energies are from the Fermi level, and states are counted down to −12 eV, or −17 for Sn 5s. A shell may have gaps between its marks, so its centre is a mean and needn't be a level. Weight in a distant band can pull a mark far out, and the centre too.", "Densities of states are of both spins, and are converged to about 5%, except beside narrow peaks and in dips. Those at the Fermi level are averaged over about 0.1 eV, so beside a steep edge they take in its tail.", "The rest of the states lies in shells that aren't named, such as most elements' outer s, or in no orbital, as between the atoms. Most metals' empty p shells aren't projected on, so their neighbours' counts and shares take in part of that weight.", "The empty d shells of Sr and Ca are projected on for the shares, and not for the counts.", "The d shells of Sr and Ca are wide enough to take in part of the neighbours' states, so their weight at the Fermi level can be too high.", "These states are calculated without spin–orbit coupling, which would split Sn 5p."], "structure": {"cell": {"a": 5.15, "b": 24.803, "c": 4.95}, "sites": [["Sr", "2a", 0, 0, 0], ["Sr", "4i", 0, 0.3984, 0], ["Ca", "4i", 0, 0.2, 0], ["Ca", "4j", 0, 0.0989, 0.5], ["Sn", "2c", 0.5, 0, 0.5], ["Sn", "4j", 0, 0.2882, 0.5], ["N", "4i", 0, 0.1087, 0]], "relaxed_in": "r²SCAN", "starting_structure": "a calculated one from the Open Quantum Materials Database"}, "values": {"filled_shells": {"Sn 5s": {"electrons_per_atom": 1.7, "centre_eV": -6.88, "lower_mark_eV": -8.5, "upper_mark_eV": -4.8}, "Sn 5p": {"electrons_per_atom": 3.8, "centre_eV": -1.53, "lower_mark_eV": -3.3, "upper_mark_eV": -0.5}, "N 2p": {"electrons_per_atom": 4.9, "centre_eV": -1.8, "lower_mark_eV": -2.6, "upper_mark_eV": -1.1}}, "states_at_the_fermi_level_per_eV_per_atom": 0.16, "mean_states_per_eV_per_atom_in_ranges_from_the_fermi_level": {"−1.5 to 0 eV": 0.65, "−0.3 to 0 eV": 0.25, "0 to 0.3 eV": 0.11, "0 to 1.5 eV": 0.25}, "shares_at_the_fermi_level_percent": {"Sn 5p": 53, "Ca 3d": 16, "Sr 4d": 16, "Sn 5s": 6, "N 2p": 3, "the rest": 6}, "states_at_the_fermi_level_per_eV_per_atom_of_its_element": {"Sr 4d": 0.1, "Ca 3d": 0.079, "Sn 5s": 0.041, "Sn 5p": 0.35, "N 2p": 0.03}}, "ground_state": {"method": "r²SCAN", "program": "our DFT code", "energy_above_hull_meV_per_atom": 27, "magnetic_order": "none"}, "notes_on_the_results": {"notes": ["Within 1.5 eV of the Fermi level the density of states, per eV and atom and averaged over about 0.1 eV, is highest (1.10) at −1.45 eV. It stays above half of that from −2.73 to −0.73 eV, which reaches beyond those 1.5 eV. Within 1.5 eV of the Fermi level it is lowest (0.083) at +0.25 eV."]}, "run_times": {"this_property": ["Our DFT code, r²SCAN single point with density of states, 2 runs (12 atoms, 7×7×7 k-mesh, 13×13×13 k-mesh for the density of states): 85 to 89 s each on 16 vCPUs (Intel Xeon).", "Of these, the runs added for the analysis of the shells (methods run: r²SCAN) used 24 vCPU-minutes.", "Of these, the runs added for the analysis of the Fermi level (methods run: r²SCAN) used 23 vCPU-minutes.", "A calculation may also rest on runs that weren't added for it."]}}